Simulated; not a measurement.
{"formula": "Sc2Ni2Pt", "space_group": "P4/mbm", "property": "relaxed structure and formation energy", "method": {"name": "r²SCAN", "program": "dft", "known_error": "On alloys and other crystals with few anions or none in our tests, it missed measured formation enthalpies by 0.05 eV per atom and volumes by 1.5% on average. Its competing phases and elements may have used any of our builds. Put on one zero, their energies agreed within 0.13 meV per atom in nine of ten, but about one magnetic run in fifty ended in another state."}, "notes": ["A learned potential took the relaxation's first steps, and DFT finished it. No distortion of lower symmetry was looked for, except any that an order of spins or orbitals brings, so the crystal may be unstable against one.", "The values with spin–orbit coupling rest on a further run, with no atom moved. All the others leave it out.", "The hull is built from a list of measured and predicted phases of these elements, in the same method. Most of those were relaxed by a learned potential and then loosely by DFT, which in a few left the potential's cell as it was.", "In our tests the cohesive energies of 22 transition metals missed by 0.4 eV per atom on average, and a compound carries its elements' errors in proportion.", "The states at the Fermi level are averaged over about 0.1 eV.", "The formation energy is relative to hcp Sc (ferromagnetic in r²SCAN, unlike the real metal; the moments lower that metal by about 40 meV per Sc atom), ferromagnetic fcc Ni and fcc Pt.", "Our list of phases has no other structure of this formula, so none was compared."], "values": {"formation_energy_eV_per_atom": -0.709, "energy_above_hull_meV_per_atom": 112, "cohesive_energy_eV_per_atom": 5.32, "band_gap_eV": 0.0, "states_at_fermi_level_per_eV_per_atom": 0.6, "unenhanced_sommerfeld_coefficient_mJ_per_K2_per_mol_of_atoms": 1.43, "density_g_per_cm3": 8.64, "volume_Å3_per_atom": 15.47, "magnetic_order": "none", "formation_energy_with_spin_orbit_eV_per_atom": -0.7, "band_gap_with_spin_orbit_eV": 0.0, "states_at_fermi_level_with_spin_orbit_per_eV_per_atom": 0.63, "dimensions_of_bonding": 3, "is_polar": false, "nearest_neighbours_Å": {"Ni–Ni": 2.31, "Sc–Ni": 2.54, "Ni–Pt": 2.67}, "neighbours": {"Sc": "6 Ni (2 at 2.54 and 4 at 2.69 Å), 4 Pt at 3.00 Å and 7 Sc (2 at 3.42, 1 at 3.45 and 4 at 3.49 Å)", "Ni": "1 Ni at 2.31 Å, 6 Sc (2 at 2.54 and 4 at 2.69 Å) and 2 Pt at 2.67 Å", "Pt": "4 Ni at 2.67 Å, 8 Sc at 3.00 Å and 2 Pt at 3.42 Å"}, "lowest_mixture_of_other_formulas": [{"formula": "ScNi2", "space_group": "Fd-3m", "share_of_atoms": 0.6, "formation_energy_eV_per_atom": -0.488, "structure_is_from": "the Materials Project"}, {"formula": "ScPt", "space_group": "Cmcm", "share_of_atoms": 0.4, "formation_energy_eV_per_atom": -1.32, "structure_is_from": "OQMD"}], "energy_above_that_mixture_meV_per_atom": 112}, "structure": {"cell": {"a": 6.726, "c": 3.419}, "sites": [["Sc", "4g", 0.1815, 0.6815, 0], ["Ni", "4h", 0.3785, 0.8785, 0.5], ["Pt", "2b", 0, 0, 0.5]], "relaxed_in": "r²SCAN", "before_relaxation": {"source": "a calculated one from the Alexandria database", "space_group": "P4/mbm", "cell": {"a": 6.803, "c": 3.418}, "sites": [["Sc", "4g", 0.1806, 0.6806, 0], ["Ni", "4h", 0.3779, 0.8779, 0.5], ["Pt", "2b", 0, 0, 0.5]]}}, "notes_on_the_results": {"notes": ["The ScPt in the mixture lies 15 meV per atom below a measured form, which is in space group Pm-3m (COD 1523662).", "No lower state came from starting with parallel or opposed spins."]}, "run_times": {"relaxation_and_ground_state": ["The learned potential PET-OMat, first guess at the structure, which DFT may not use (10 atoms): 13 s on 4 vCPUs (AMD EPYC).", "r²SCAN single point, 10 runs: from 14 s (10 atoms, 216 k-points, light settings) to 90 s (20 atoms, 108 k-points, spin-polarised, light settings) on 4 vCPUs (Intel Xeon), summing to 7.1 min.", "r²SCAN single point (20 atoms, 108 k-points, spin-polarised, light settings): 27 s on 16 vCPUs (Intel Xeon).", "r²SCAN relaxation (10 atoms, 224 k-points, 5 steps): 22 s on 4 vCPUs (Intel Xeon).", "r²SCAN single point with band energies (10 atoms, 256 k-points, bands at 158 k-points): 11 s on 16 vCPUs (Intel Xeon).", "r²SCAN single point with density of states (10 atoms, 108 k-points, 864-point k-mesh for the density of states): 35 s on 4 vCPUs (Intel Xeon).", "r²SCAN+SOC single point with density of states (10 atoms, 108 k-points, 864-point k-mesh for the density of states): 25 s on 16 vCPUs (Intel Xeon).", "Together these used 50 vCPU-minutes."]}}